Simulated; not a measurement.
{"formula": "CsCoScTe3", "space_group": "Cmcm", "property": "altermagnetism and spin splitting", "method": {"name": "r²SCAN+rVV10", "program": "dft", "known_error": "Its classing of a given order agreed with a second analysis for all 137 antiferromagnets in our tests, so it is as sure as the calculated order and structure."}, "notes": ["In the calculated order, spins are opposed in all of the Co–Co pairs at 4.20 Å and in none at 5.68 Å. The real crystal's pattern can be another.", "The values leave out spin–orbit coupling.", "The remaining notes are on the crystal's structure and ground state.", "r²SCAN's large moments can open a gap in a chalcogenide or pnictide of Fe, Co or Ni that is really a metal, as FeSe is, though a real gap may also be over twice as wide.", "r²SCAN+rVV10 can choose the wrong magnetic order, or give one to a crystal that really has none.", "r²SCAN puts the magnetic metals Cr, Fe and Co too low in energy beside many of their compounds, so this crystal's energy above the hull may be too high."], "values": {"is_altermagnet": false, "largest_spin_moment_within_a_sphere_μB": 2.2}, "structure": {"cell": {"a": 4.201, "b": 16.836, "c": 11.101}, "sites": [["Cs", "4c", 0, 0.2556, 0.25], ["Co", "4c", 0, 0.5354, 0.25], ["Sc", "4a", 0, 0, 0], ["Te", "4c", 0, 0.9435, 0.25], ["Te", "8f", 0, 0.3831, 0.5539]], "relaxed_in": "r²SCAN+rVV10", "starting_structure": "a calculated one from the Alexandria database"}, "ground_state": {"method": "r²SCAN+rVV10", "program": "dft", "energy_above_hull_meV_per_atom": 27, "magnetic_order": "antiferromagnetic"}, "notes_on_the_results": {"notes": ["It isn't an altermagnet, since a translation takes one spin's atoms to the other's, which makes the two spins' bands the same at every k-point. None of the orders that were searched is one."]}}